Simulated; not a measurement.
{"material": "amorphous Ta₀.₇Ti₀.₃O₂.₃₅ on 4H-SiC", "family": "amorphous insulators on GaN and silicon carbide", "design": {"channel": "4H-SiC", "host": "Ta", "guest": "Ti", "share": 0.3, "nitrogen": 0}, "what": "one periodic stack of amorphous Ta₀.₇Ti₀.₃O₂.₃₅ and 4H-SiC(0001), with two interfaces", "formula": "Ta20Ti8C120H24O78Si120", "method": "Quenched from the melt with the learned potential PET-MAD, and partly relaxed in r²SCAN with the channel's inner planes held. The barriers use this stack's line-up, HSE06 edges for the channel, and dielectric-dependent PBE0 edges for the vibrating glass. The channel is two mirrored halves, whose backs are capped with hydrogen and face each other across a gap.", "check_against_measurements": {"summary": "Barriers for holes were compared with 18 photoemission values from three groups, mostly of simple oxides on GaN. A change of insulator within one group's values was 0.63 eV off, against 1.03 eV for predicting no change, but among the metal oxides alone it was hardly better than predicting no change. Barriers for electrons failed the same check (1.6 eV off, no better than no change), and oxynitrides, the interface's own dipole and the other properties are unchecked.", "properties": {"barrier for holes": {"bar": "missed, with an error in a change of 0.63 eV, where 0.5 was allowed and predicting no change gives 1.03", "least_change_taken_as_resolved": "0.65 eV"}}, "failed": {"barrier for electrons": "an error in a change of 1.63 eV, against a bar of 0.50 and 1.60 for predicting no change"}}, "known_limit": "Against 12 measured cases on GaN and SiC, ten of this method's conduction edges were within about 0.8 eV, as often high as low. MgO's was about 3 eV too low, and that of an oxide of Al and Ti 1.5 eV too high. So a change in the barrier for electrons between insulators was no better than predicting none.", "caveats": ["By our own rule, a cell is partly crystallised if its cations' strongest Bragg peak is over half a perfect crystal's. Glassy ones have 0.15 to 0.4 of it, and some lie between.", "The hybrid's gaps of these glasses can miss those of real films by about 2 eV either way. Silica's is 9.9 eV against a measured 8.9 (Afanas'ev and Stesmans, 2000), and MgO's barriers on GaN are 2.3 eV for holes and 0.1 for electrons, against a measured 1.2 and 2.8 (Supardan and colleagues, 2019)."], "quench_ps": 13.8, "partly_crystallised": false, "strongest_bragg_peak_of_the_cations": 0.311, "barriers_ev": {"electrons": -0.001, "holes": 2.062}, "r2scan_gap_at_one_k_point_ev": 2.114, "largest_force_left_ev_angstrom": 0.158, "structure_from_learned_potential": {"lattice_angstrom": [[9.228, 5.328, 0.0], [-9.228, 5.328, 0.0], [0.0, 0.0, 45.24]], "sites_fractional": [["Si", 0.9966, 0.5011, 0.6059], ["Si", 0.1642, 0.8347, 0.6052], ["Si", 0.9957, 0.0009, 0.6063], ["Si", 0.1623, 0.3381, 0.6061], ["Si", 0.3325, 0.6678, 0.6052], ["Si", 0.331, 0.1671, 0.6058], ["Si", 0.4931, 0.4983, 0.6064], ["Si", 0.6634, 0.8327, 0.6053], ["Si", 0.4967, 0.0012, 0.6054], ["Si", 0.6603, 0.3365, 0.6073], ["Si", 0.8288, 0.6692, 0.6058], ["Si", 0.8327, 0.1728, 0.6073], ["C", 0.1645, 0.6677, 0.5922], ["C", 0.3307, 0.0013, 0.5912], ["C", 0.1637, 0.1689, 0.5933], ["C", 0.3303, 0.5005, 0.5914], ["C", 0.4981, 0.8354, 0.5919], ["C", 0.4956, 0.3341, 0.5919], ["C", 0.6605, 0.6643, 0.5916], ["C", 0.8305, 0.0036, 0.5924], ["C", 0.6645, 0.1701, 0.5933], ["C", 0.8293, 0.5012, 0.5928], ["C", 0.9977, 0.835, 0.5918], ["C", 0.997, 0.3353, 0.5914], ["Si", 0.1662, 0.6666, 0.5503], ["Si", 0.3329, 0.0003, 0.55], ["Si", 0.166, 0.167, 0.5507], ["Si", 0.333, 0.4999, 0.5501], ["Si", 0.4997, 0.8337, 0.5502], ["Si", 0.4994, 0.3336, 0.5503], ["Si", 0.6652, 0.6657, 0.5502], ["Si", 0.833, 0.001, 0.5506], ["Si", 0.6666, 0.1676, 0.5508], ["Si", 0.8323, 0.4999, 0.5507], ["Si", 0.9996, 0.8336, 0.5502], ["Si", 0.9994, 0.3334, 0.5502], ["C", 0.1667, 0.5, 0.5363], ["C", 0.3333, 0.8333, 0.5363], ["C", 0.1667, 1.0, 0.5363], ["C", 0.3333, 0.3333, 0.5363], ["C", 0.5, 0.6667, 0.5363], ["C", 0.5, 0.1667, 0.5363], ["C", 0.6667, 0.5, 0.5363], ["C", 0.8333, 0.8333, 0.5363], ["C", 0.6667, 1.0, 0.5363], ["C", 0.8333, 0.3333, 0.5363], ["C", 0.0, 0.6667, 0.5363], ["C", 0.0, 0.1667, 0.5363], ["Si", 0.1667, 0.5, 0.4944], ["Si", 0.3333, 0.8333, 0.4944], ["Si", 0.1667, 1.0, 0.4944], ["Si", 0.3333, 0.3333, 0.4944], ["Si", 0.5, 0.6667, 0.4944], ["Si", 0.5, 0.1667, 0.4944], ["Si", 0.6667, 0.5, 0.4944], ["Si", 0.8333, 0.8333, 0.4944], ["Si", 0.6667, 1.0, 0.4944], ["Si", 0.8333, 0.3333, 0.4944], ["Si", 0.0, 0.6667, 0.4944], ["Si", 0.0, 0.1667, 0.4944], ["C", 0.1667, 0.6667, 0.4805], ["C", 0.3333, 0.0, 0.4805], ["C", 0.1667, 0.1667, 0.4805], ["C", 0.3333, 0.5, 0.4805], ["C", 0.5, 0.8333, 0.4805], ["C", 0.5, 0.3333, 0.4805], ["C", 0.6667, 0.6667, 0.4805], ["C", 0.8333, 0.0, 0.4805], ["C", 0.6667, 0.1667, 0.4805], ["C", 0.8333, 0.5, 0.4805], ["C", 0.0, 0.8333, 0.4805], ["C", 0.0, 0.3333, 0.4805], ["Si", 0.1667, 0.6667, 0.4388], ["Si", 0.3333, 0.0, 0.4388], ["Si", 0.1667, 0.1667, 0.4388], ["Si", 0.3333, 0.5, 0.4388], ["Si", 0.5, 0.8333, 0.4388], ["Si", 0.5, 0.3333, 0.4388], ["Si", 0.6667, 0.6667, 0.4388], ["Si", 0.8333, 0.0, 0.4388], ["Si", 0.6667, 0.1667, 0.4388], ["Si", 0.8333, 0.5, 0.4388], ["Si", 0.0, 0.8333, 0.4388], ["Si", 0.0, 0.3333, 0.4388], ["C", 1.0, 0.5, 0.425], ["C", 0.1667, 0.8333, 0.425], ["C", 0.0, 0.0, 0.425], ["C", 0.1667, 0.3333, 0.425], ["C", 0.3333, 0.6667, 0.425], ["C", 0.3333, 0.1667, 0.425], ["C", 0.5, 0.5, 0.425], ["C", 0.6667, 0.8333, 0.425], ["C", 0.5, 1.0, 0.425], ["C", 0.6667, 0.3333, 0.425], ["C", 0.8333, 0.6667, 0.425], ["C", 0.8333, 0.1667, 0.425], ["Si", 1.0, 0.5, 0.3831], ["Si", 0.1667, 0.8333, 0.3831], ["Si", 0.0, 0.0, 0.3831], ["Si", 0.1667, 0.3333, 0.3831], ["Si", 0.3333, 0.6667, 0.3831], ["Si", 0.3333, 0.1667, 0.3831], ["Si", 0.5, 0.5, 0.3831], ["Si", 0.6667, 0.8333, 0.3831], ["Si", 0.5, 1.0, 0.3831], ["Si", 0.6667, 0.3333, 0.3831], ["Si", 0.8333, 0.6667, 0.3831], ["Si", 0.8333, 0.1667, 0.3831], ["C", 0.1667, 0.6667, 0.3692], ["C", 0.3333, 0.0, 0.3692], ["C", 0.1667, 0.1667, 0.3692], ["C", 0.3333, 0.5, 0.3692], ["C", 0.5, 0.8333, 0.3692], ["C", 0.5, 0.3333, 0.3692], ["C", 0.6667, 0.6667, 0.3692], ["C", 0.8333, 0.0, 0.3692], ["C", 0.6667, 0.1667, 0.3692], ["C", 0.8333, 0.5, 0.3692], ["C", 0.0, 0.8333, 0.3692], ["C", 0.0, 0.3333, 0.3692], ["H", 0.1667, 0.6667, 0.3455], ["H", 0.3333, 0.0, 0.3455], ["H", 0.1667, 0.1667, 0.3455], ["H", 0.3333, 0.5, 0.3455], ["H", 0.5, 0.8333, 0.3455], ["H", 0.5, 0.3333, 0.3455], ["H", 0.6667, 0.6667, 0.3455], ["H", 0.8333, 0.0, 0.3455], ["H", 0.6667, 0.1667, 0.3455], ["H", 0.8333, 0.5, 0.3455], ["H", 0.0, 0.8333, 0.3455], ["H", 0.0, 0.3333, 0.3455], ["Si", 0.0061, 0.5026, 0.0004], ["Si", 0.1686, 0.8389, 0.0017], ["Si", 0.006, 0.0063, 0.0001], ["Si", 0.168, 0.3349, 0.9996], ["Si", 0.3352, 0.6709, 0.9996], ["Si", 0.3371, 0.1729, 0.0021], ["Si", 0.5074, 0.5113, 0.9991], ["Si", 0.673, 0.8375, 0.0005], ["Si", 0.4978, 0.0012, 0.9996], ["Si", 0.6674, 0.3346, 0.9996], ["Si", 0.8347, 0.67, 0.0006], ["Si", 0.8392, 0.1726, 0.9987], ["C", 0.1695, 0.6704, 0.0142], ["C", 0.3357, 0.0049, 0.015], ["C", 0.1701, 0.1721, 0.0149], ["C", 0.3351, 0.5034, 0.0123], ["C", 0.5026, 0.836, 0.0132], ["C", 0.5047, 0.3411, 0.0136], ["C", 0.6704, 0.6714, 0.0153], ["C", 0.8379, 0.006, 0.0133], ["C", 0.6683, 0.1674, 0.0126], ["C", 0.8367, 0.5016, 0.0129], ["C", 0.0014, 0.837, 0.0141], ["C", 0.0034, 0.3361, 0.0143], ["Si", 0.1671, 0.6669, 0.0558], ["Si", 0.3338, 0.0008, 0.0561], ["Si", 0.1669, 0.1677, 0.056], ["Si", 0.3336, 0.5006, 0.055], ["Si", 0.5003, 0.8336, 0.0553], ["Si", 0.5011, 0.3353, 0.0555], ["Si", 0.6671, 0.6673, 0.056], ["Si", 0.8342, 0.0013, 0.0553], ["Si", 0.667, 0.1665, 0.055], ["Si", 0.8338, 0.5001, 0.0553], ["Si", 0.9999, 0.8341, 0.0557], ["Si", 0.0006, 0.3334, 0.0557], ["C", 0.1667, 0.5, 0.0694], ["C", 0.3333, 0.8333, 0.0694], ["C", 0.1667, 1.0, 0.0694], ["C", 0.3333, 0.3333, 0.0694], ["C", 0.5, 0.6667, 0.0694], ["C", 0.5, 0.1667, 0.0694], ["C", 0.6667, 0.5, 0.0694], ["C", 0.8333, 0.8333, 0.0694], ["C", 0.6667, 1.0, 0.0694], ["C", 0.8333, 0.3333, 0.0694], ["C", 0.0, 0.6667, 0.0694], ["C", 0.0, 0.1667, 0.0694], ["Si", 0.1667, 0.5, 0.1113], ["Si", 0.3333, 0.8333, 0.1113], ["Si", 0.1667, 1.0, 0.1113], ["Si", 0.3333, 0.3333, 0.1113], ["Si", 0.5, 0.6667, 0.1113], ["Si", 0.5, 0.1667, 0.1113], ["Si", 0.6667, 0.5, 0.1113], ["Si", 0.8333, 0.8333, 0.1113], ["Si", 0.6667, 1.0, 0.1113], ["Si", 0.8333, 0.3333, 0.1113], ["Si", 0.0, 0.6667, 0.1113], ["Si", 0.0, 0.1667, 0.1113], ["C", 0.1667, 0.6667, 0.1253], ["C", 0.3333, 0.0, 0.1253], ["C", 0.1667, 0.1667, 0.1253], ["C", 0.3333, 0.5, 0.1253], ["C", 0.5, 0.8333, 0.1253], ["C", 0.5, 0.3333, 0.1253], ["C", 0.6667, 0.6667, 0.1253], ["C", 0.8333, 0.0, 0.1253], ["C", 0.6667, 0.1667, 0.1253], ["C", 0.8333, 0.5, 0.1253], ["C", 0.0, 0.8333, 0.1253], ["C", 0.0, 0.3333, 0.1253], ["Si", 0.1667, 0.6667, 0.167], ["Si", 0.3333, 0.0, 0.167], ["Si", 0.1667, 0.1667, 0.167], ["Si", 0.3333, 0.5, 0.167], ["Si", 0.5, 0.8333, 0.167], ["Si", 0.5, 0.3333, 0.167], ["Si", 0.6667, 0.6667, 0.167], ["Si", 0.8333, 0.0, 0.167], ["Si", 0.6667, 0.1667, 0.167], ["Si", 0.8333, 0.5, 0.167], ["Si", 0.0, 0.8333, 0.167], ["Si", 0.0, 0.3333, 0.167], ["C", 1.0, 0.5, 0.1808], ["C", 0.1667, 0.8333, 0.1808], ["C", 0.0, 0.0, 0.1808], ["C", 0.1667, 0.3333, 0.1808], ["C", 0.3333, 0.6667, 0.1808], ["C", 0.3333, 0.1667, 0.1808], ["C", 0.5, 0.5, 0.1808], ["C", 0.6667, 0.8333, 0.1808], ["C", 0.5, 1.0, 0.1808], ["C", 0.6667, 0.3333, 0.1808], ["C", 0.8333, 0.6667, 0.1808], ["C", 0.8333, 0.1667, 0.1808], ["Si", 1.0, 0.5, 0.2226], ["Si", 0.1667, 0.8333, 0.2226], ["Si", 0.0, 0.0, 0.2226], ["Si", 0.1667, 0.3333, 0.2226], ["Si", 0.3333, 0.6667, 0.2226], ["Si", 0.3333, 0.1667, 0.2226], ["Si", 0.5, 0.5, 0.2226], ["Si", 0.6667, 0.8333, 0.2226], ["Si", 0.5, 1.0, 0.2226], ["Si", 0.6667, 0.3333, 0.2226], ["Si", 0.8333, 0.6667, 0.2226], ["Si", 0.8333, 0.1667, 0.2226], ["C", 0.1667, 0.6667, 0.2366], ["C", 0.3333, 0.0, 0.2366], ["C", 0.1667, 0.1667, 0.2366], ["C", 0.3333, 0.5, 0.2366], ["C", 0.5, 0.8333, 0.2366], ["C", 0.5, 0.3333, 0.2366], ["C", 0.6667, 0.6667, 0.2366], ["C", 0.8333, 0.0, 0.2366], ["C", 0.6667, 0.1667, 0.2366], ["C", 0.8333, 0.5, 0.2366], ["C", 0.0, 0.8333, 0.2366], ["C", 0.0, 0.3333, 0.2366], ["H", 0.1667, 0.6667, 0.2602], ["H", 0.3333, 0.0, 0.2602], ["H", 0.1667, 0.1667, 0.2602], ["H", 0.3333, 0.5, 0.2602], ["H", 0.5, 0.8333, 0.2602], ["H", 0.5, 0.3333, 0.2602], ["H", 0.6667, 0.6667, 0.2602], ["H", 0.8333, 0.0, 0.2602], ["H", 0.6667, 0.1667, 0.2602], ["H", 0.8333, 0.5, 0.2602], ["H", 0.0, 0.8333, 0.2602], ["H", 0.0, 0.3333, 0.2602], ["O", 0.5604, 0.2579, 0.8948], ["O", 0.7756, 0.2055, 0.7666], ["O", 0.7279, 0.3868, 0.8345], ["O", 0.0056, 0.2262, 0.6951], ["O", 0.3683, 0.9173, 0.7], ["O", 0.0713, 0.9891, 0.8666], ["O", 0.3334, 0.181, 0.966], ["O", 0.9555, 0.3693, 0.8034], ["O", 0.3824, 0.5047, 0.8715], ["O", 0.3253, 0.3047, 0.9116], ["O", 0.1803, 0.0082, 0.9168], ["Ti", 0.7877, 0.4954, 0.7213], ["O", 0.4521, 0.8929, 0.9087], ["O", 0.8541, 0.3639, 0.9157], ["O", 0.3398, 0.1618, 0.6423], ["Ta", 0.9623, 0.3517, 0.672], ["Ti", 0.5651, 0.1855, 0.8505], ["O", 0.2975, 0.1922, 0.7382], ["Ta", 0.6875, 0.6904, 0.9385], ["O", 0.6503, 0.099, 0.8702], ["O", 0.0315, 0.0269, 0.9647], ["Ta", 0.6125, 0.0279, 0.7771], ["O", 0.6297, 0.467, 0.6986], ["O", 0.7351, 0.9527, 0.7914], ["O", 0.1662, 0.8197, 0.8112], ["Ta", 0.1478, 0.2251, 0.7206], ["O", 0.133, 0.4523, 0.9028], ["Ta", 0.0454, 0.83, 0.8948], ["O", 0.9593, 0.6985, 0.8614], ["Ta", 0.3529, 0.0546, 0.7288], ["Ti", 0.5102, 0.3486, 0.6704], ["O", 0.7462, 0.9153, 0.6929], ["Ta", 0.4809, 0.3951, 0.8826], ["O", 0.5639, 0.9063, 0.7417], ["O", 0.639, 0.3443, 0.6433], ["Ta", 0.3128, 0.5131, 0.6699], ["O", 0.1786, 0.8414, 0.9659], ["Ti", 0.7712, 0.3431, 0.7911], ["Ti", 0.684, 0.3575, 0.9246], ["O", 0.1596, 0.3584, 0.6421], ["Ti", 0.7736, 0.8111, 0.7832], ["O", 0.3403, 0.6577, 0.6411], ["O", 0.6565, 0.3235, 0.9636], ["Ta", 0.2052, 0.4798, 0.8627], ["O", 0.5267, 0.5454, 0.9636], ["O", 0.4682, 0.983, 0.9638], ["Ta", 0.0533, 0.7382, 0.7765], ["Ta", 0.0018, 0.3508, 0.9362], ["O", 0.9508, 0.6631, 0.7372], ["O", 0.7237, 0.4107, 0.7566], ["Ta", 0.3298, 0.9898, 0.6655], ["O", 0.6695, 0.8244, 0.6409], ["O", 0.9588, 0.853, 0.7784], ["O", 0.8535, 0.3924, 0.6994], ["O", 0.4811, 0.9974, 0.6416], ["O", 0.1538, 0.5025, 0.6883], ["O", 0.1874, 0.8927, 0.7483], ["Ta", 0.5954, 0.9016, 0.8824], ["O", 0.6142, 0.1603, 0.8097], ["O", 0.6404, 0.5018, 0.9179], ["O", 0.6829, 0.7239, 0.7482], ["O", 0.3287, 0.6844, 0.9625], ["O", 0.4397, 0.8697, 0.7977], ["O", 0.8245, 0.6866, 0.6413], ["O", 0.8943, 0.5792, 0.7986], ["Ta", 0.6103, 0.795, 0.7183], ["O", 0.2046, 0.651, 0.8536], ["O", 0.6182, 0.7653, 0.9078], ["O", 0.1692, 0.9786, 0.6943], ["O", 0.4569, 0.6468, 0.6974], ["Ta", 0.9913, 0.1029, 0.8753], ["O", 0.1462, 0.3407, 0.7527], ["O", 0.6537, 0.5533, 0.8646], ["O", 0.1786, 0.8459, 0.6415], ["Ta", 0.797, 0.5908, 0.837], ["O", 0.4908, 0.094, 0.7565], ["Ta", 0.3283, 0.8308, 0.8311], ["O", 0.8622, 0.1977, 0.9627], ["O", 0.981, 0.989, 0.6425], ["O", 0.1581, 0.3243, 0.9625], ["O", 0.3047, 0.3438, 0.6913], ["O", 0.0237, 0.4933, 0.964], ["O", 0.8229, 0.6691, 0.9649], ["O", 0.7261, 0.6934, 0.8148], ["O", 0.6868, 0.8333, 0.9646], ["O", 0.4871, 0.8015, 0.8513], ["Ti", 0.828, 0.8408, 0.6617], ["O", 0.4507, 0.176, 0.6918], ["O", 0.9916, 0.4933, 0.6418], ["Ti", 0.021, 0.8716, 0.7196], ["O", 0.0185, 0.1691, 0.9148], ["O", 0.0648, 0.2746, 0.854], ["Ta", 0.1303, 0.4468, 0.7851], ["O", 0.4684, 0.478, 0.6433], ["O", 0.8713, 0.7662, 0.696], ["Ta", 0.316, 0.827, 0.9405], ["O", 0.8008, 0.9746, 0.8701], ["O", 0.388, 0.0036, 0.85], ["O", 0.8818, 0.7873, 0.9145], ["O", 0.8462, 0.1998, 0.6433], ["O", 0.2481, 0.4803, 0.8172], ["O", 0.1561, 0.753, 0.9114], ["Ta", 0.1918, 0.1603, 0.9387], ["O", 0.4394, 0.276, 0.8506], ["O", 0.1533, 0.6189, 0.7715], ["O", 0.0089, 0.031, 0.731]]}, "structure_after_r2scan": {"lattice_angstrom": [[9.228, 5.328, 0.0], [-9.228, 5.328, 0.0], [0.0, 0.0, 45.24]], "sites_fractional": [["Si", 0.9981, 0.4968, 0.6065], ["Si", 0.1641, 0.8304, 0.6042], ["Si", 0.9976, 0.9987, 0.6052], ["Si", 0.1641, 0.3341, 0.6058], ["Si", 0.334, 0.6632, 0.6055], ["Si", 0.3318, 0.1627, 0.6055], ["Si", 0.4945, 0.4933, 0.6059], ["Si", 0.6649, 0.8304, 0.6041], ["Si", 0.4978, 0.9968, 0.6046], ["Si", 0.661, 0.332, 0.6071], ["Si", 0.8308, 0.6678, 0.6062], ["Si", 0.8345, 0.168, 0.6065], ["C", 0.1657, 0.6635, 0.5925], ["C", 0.3315, 0.9977, 0.5908], ["C", 0.1657, 0.1664, 0.593], ["C", 0.3317, 0.497, 0.5914], ["C", 0.4983, 0.8313, 0.5916], ["C", 0.4967, 0.33, 0.5916], ["C", 0.6618, 0.6611, 0.5917], ["C", 0.8319, 0.0005, 0.5916], ["C", 0.6658, 0.1665, 0.5932], ["C", 0.831, 0.499, 0.5936], ["C", 0.9985, 0.8323, 0.5915], ["C", 0.9986, 0.3323, 0.5914], ["Si", 0.1664, 0.6656, 0.5504], ["Si", 0.333, 0.9998, 0.5497], ["Si", 0.1665, 0.1667, 0.5505], ["Si", 0.3331, 0.4994, 0.55], ["Si", 0.4995, 0.8327, 0.5499], ["Si", 0.4995, 0.3329, 0.5501], ["Si", 0.6654, 0.6649, 0.5502], ["Si", 0.8333, 0.0006, 0.5501], ["Si", 0.6668, 0.167, 0.5507], ["Si", 0.8327, 0.4997, 0.5509], ["Si", 0.9995, 0.8331, 0.55], ["Si", 0.9998, 0.3331, 0.5501], ["C", 0.1667, 0.5, 0.5363], ["C", 0.3333, 0.8333, 0.5363], ["C", 0.1667, 1.0, 0.5363], ["C", 0.3333, 0.3333, 0.5363], ["C", 0.5, 0.6667, 0.5363], ["C", 0.5, 0.1667, 0.5363], ["C", 0.6667, 0.5, 0.5363], ["C", 0.8333, 0.8333, 0.5363], ["C", 0.6667, 1.0, 0.5363], ["C", 0.8333, 0.3333, 0.5363], ["C", 0.0, 0.6667, 0.5363], ["C", 0.0, 0.1667, 0.5363], ["Si", 0.1667, 0.5, 0.4944], ["Si", 0.3333, 0.8333, 0.4944], ["Si", 0.1667, 1.0, 0.4944], ["Si", 0.3333, 0.3333, 0.4944], ["Si", 0.5, 0.6667, 0.4944], ["Si", 0.5, 0.1667, 0.4944], ["Si", 0.6667, 0.5, 0.4944], ["Si", 0.8333, 0.8333, 0.4944], ["Si", 0.6667, 1.0, 0.4944], ["Si", 0.8333, 0.3333, 0.4944], ["Si", 0.0, 0.6667, 0.4944], ["Si", 0.0, 0.1667, 0.4944], ["C", 0.1667, 0.6667, 0.4805], ["C", 0.3333, 0.0, 0.4805], ["C", 0.1667, 0.1667, 0.4805], ["C", 0.3333, 0.5, 0.4805], ["C", 0.5, 0.8333, 0.4805], ["C", 0.5, 0.3333, 0.4805], ["C", 0.6667, 0.6667, 0.4805], ["C", 0.8333, 0.0, 0.4805], ["C", 0.6667, 0.1667, 0.4805], ["C", 0.8333, 0.5, 0.4805], ["C", 0.0, 0.8333, 0.4805], ["C", 0.0, 0.3333, 0.4805], ["Si", 0.1667, 0.6667, 0.4388], ["Si", 0.3333, 0.0, 0.4388], ["Si", 0.1667, 0.1667, 0.4388], ["Si", 0.3333, 0.5, 0.4388], ["Si", 0.5, 0.8333, 0.4388], ["Si", 0.5, 0.3333, 0.4388], ["Si", 0.6667, 0.6667, 0.4388], ["Si", 0.8333, 0.0, 0.4388], ["Si", 0.6667, 0.1667, 0.4388], ["Si", 0.8333, 0.5, 0.4388], ["Si", 0.0, 0.8333, 0.4388], ["Si", 0.0, 0.3333, 0.4388], ["C", 1.0, 0.5, 0.425], ["C", 0.1667, 0.8333, 0.425], ["C", 0.0, 0.0, 0.425], ["C", 0.1667, 0.3333, 0.425], ["C", 0.3333, 0.6667, 0.425], ["C", 0.3333, 0.1667, 0.425], ["C", 0.5, 0.5, 0.425], ["C", 0.6667, 0.8333, 0.425], ["C", 0.5, 1.0, 0.425], ["C", 0.6667, 0.3333, 0.425], ["C", 0.8333, 0.6667, 0.425], ["C", 0.8333, 0.1667, 0.425], ["Si", 1.0, 0.5, 0.3831], ["Si", 0.1667, 0.8333, 0.3831], ["Si", 0.0, 0.0, 0.3831], ["Si", 0.1667, 0.3333, 0.3831], ["Si", 0.3333, 0.6667, 0.3831], ["Si", 0.3333, 0.1667, 0.3831], ["Si", 0.5, 0.5, 0.3831], ["Si", 0.6667, 0.8333, 0.3831], ["Si", 0.5, 1.0, 0.3831], ["Si", 0.6667, 0.3333, 0.3831], ["Si", 0.8333, 0.6667, 0.3831], ["Si", 0.8333, 0.1667, 0.3831], ["C", 0.1667, 0.6667, 0.3692], ["C", 0.3333, 0.0, 0.3692], ["C", 0.1667, 0.1667, 0.3692], ["C", 0.3333, 0.5, 0.3692], ["C", 0.5, 0.8333, 0.3692], ["C", 0.5, 0.3333, 0.3692], ["C", 0.6667, 0.6667, 0.3692], ["C", 0.8333, 0.0, 0.3692], ["C", 0.6667, 0.1667, 0.3692], ["C", 0.8333, 0.5, 0.3692], ["C", 0.0, 0.8333, 0.3692], ["C", 0.0, 0.3333, 0.3692], ["H", 0.1667, 0.6667, 0.3455], ["H", 0.3333, 0.0, 0.3455], ["H", 0.1667, 0.1667, 0.3455], ["H", 0.3333, 0.5, 0.3455], ["H", 0.5, 0.8333, 0.3455], ["H", 0.5, 0.3333, 0.3455], ["H", 0.6667, 0.6667, 0.3455], ["H", 0.8333, 0.0, 0.3455], ["H", 0.6667, 0.1667, 0.3455], ["H", 0.8333, 0.5, 0.3455], ["H", 0.0, 0.8333, 0.3455], ["H", 0.0, 0.3333, 0.3455], ["Si", 0.0047, 0.5002, 1.0], ["Si", 0.1677, 0.8363, 0.0011], ["Si", 0.0023, 0.0015, 0.0008], ["Si", 0.1667, 0.3325, 0.0002], ["Si", 0.3339, 0.6692, 0.9995], ["Si", 0.3339, 0.1688, 0.0012], ["Si", 0.5051, 0.5074, 0.9994], ["Si", 0.6716, 0.8339, 1.0], ["Si", 0.498, 0.0003, 1.0], ["Si", 0.6663, 0.3325, 0.0009], ["Si", 0.8335, 0.6666, 0.0007], ["Si", 0.8375, 0.1708, 0.9989], ["C", 0.1681, 0.6683, 0.0139], ["C", 0.3346, 0.0028, 0.0146], ["C", 0.1681, 0.1687, 0.0149], ["C", 0.3339, 0.5017, 0.0124], ["C", 0.5023, 0.8342, 0.0129], ["C", 0.5012, 0.3371, 0.0135], ["C", 0.6691, 0.6685, 0.0152], ["C", 0.8352, 0.0031, 0.0132], ["C", 0.6674, 0.1654, 0.0131], ["C", 0.8362, 0.4997, 0.0132], ["C", 0.0004, 0.8337, 0.014], ["C", 0.0023, 0.3343, 0.0143], ["Si", 0.1668, 0.6666, 0.0556], ["Si", 0.3336, 0.0006, 0.0559], ["Si", 0.1667, 0.1671, 0.0561], ["Si", 0.3333, 0.5003, 0.0551], ["Si", 0.5004, 0.8333, 0.0552], ["Si", 0.5001, 0.3343, 0.0555], ["Si", 0.6669, 0.6669, 0.056], ["Si", 0.8335, 0.0007, 0.0553], ["Si", 0.6668, 0.1658, 0.0553], ["Si", 0.834, 0.4999, 0.0554], ["Si", 0.9998, 0.8333, 0.0557], ["Si", 0.0002, 0.3331, 0.0557], ["C", 0.1667, 0.5, 0.0694], ["C", 0.3333, 0.8333, 0.0694], ["C", 0.1667, 1.0, 0.0694], ["C", 0.3333, 0.3333, 0.0694], ["C", 0.5, 0.6667, 0.0694], ["C", 0.5, 0.1667, 0.0694], ["C", 0.6667, 0.5, 0.0694], ["C", 0.8333, 0.8333, 0.0694], ["C", 0.6667, 1.0, 0.0694], ["C", 0.8333, 0.3333, 0.0694], ["C", 0.0, 0.6667, 0.0694], ["C", 0.0, 0.1667, 0.0694], ["Si", 0.1667, 0.5, 0.1113], ["Si", 0.3333, 0.8333, 0.1113], ["Si", 0.1667, 1.0, 0.1113], ["Si", 0.3333, 0.3333, 0.1113], ["Si", 0.5, 0.6667, 0.1113], ["Si", 0.5, 0.1667, 0.1113], ["Si", 0.6667, 0.5, 0.1113], ["Si", 0.8333, 0.8333, 0.1113], ["Si", 0.6667, 1.0, 0.1113], ["Si", 0.8333, 0.3333, 0.1113], ["Si", 0.0, 0.6667, 0.1113], ["Si", 0.0, 0.1667, 0.1113], ["C", 0.1667, 0.6667, 0.1253], ["C", 0.3333, 0.0, 0.1253], ["C", 0.1667, 0.1667, 0.1253], ["C", 0.3333, 0.5, 0.1253], ["C", 0.5, 0.8333, 0.1253], ["C", 0.5, 0.3333, 0.1253], ["C", 0.6667, 0.6667, 0.1253], ["C", 0.8333, 0.0, 0.1253], ["C", 0.6667, 0.1667, 0.1253], ["C", 0.8333, 0.5, 0.1253], ["C", 0.0, 0.8333, 0.1253], ["C", 0.0, 0.3333, 0.1253], ["Si", 0.1667, 0.6667, 0.167], ["Si", 0.3333, 0.0, 0.167], ["Si", 0.1667, 0.1667, 0.167], ["Si", 0.3333, 0.5, 0.167], ["Si", 0.5, 0.8333, 0.167], ["Si", 0.5, 0.3333, 0.167], ["Si", 0.6667, 0.6667, 0.167], ["Si", 0.8333, 0.0, 0.167], ["Si", 0.6667, 0.1667, 0.167], ["Si", 0.8333, 0.5, 0.167], ["Si", 0.0, 0.8333, 0.167], ["Si", 0.0, 0.3333, 0.167], ["C", 1.0, 0.5, 0.1808], ["C", 0.1667, 0.8333, 0.1808], ["C", 0.0, 0.0, 0.1808], ["C", 0.1667, 0.3333, 0.1808], ["C", 0.3333, 0.6667, 0.1808], ["C", 0.3333, 0.1667, 0.1808], ["C", 0.5, 0.5, 0.1808], ["C", 0.6667, 0.8333, 0.1808], ["C", 0.5, 1.0, 0.1808], ["C", 0.6667, 0.3333, 0.1808], ["C", 0.8333, 0.6667, 0.1808], ["C", 0.8333, 0.1667, 0.1808], ["Si", 1.0, 0.5, 0.2226], ["Si", 0.1667, 0.8333, 0.2226], ["Si", 0.0, 0.0, 0.2226], ["Si", 0.1667, 0.3333, 0.2226], ["Si", 0.3333, 0.6667, 0.2226], ["Si", 0.3333, 0.1667, 0.2226], ["Si", 0.5, 0.5, 0.2226], ["Si", 0.6667, 0.8333, 0.2226], ["Si", 0.5, 1.0, 0.2226], ["Si", 0.6667, 0.3333, 0.2226], ["Si", 0.8333, 0.6667, 0.2226], ["Si", 0.8333, 0.1667, 0.2226], ["C", 0.1667, 0.6667, 0.2366], ["C", 0.3333, 0.0, 0.2366], ["C", 0.1667, 0.1667, 0.2366], ["C", 0.3333, 0.5, 0.2366], ["C", 0.5, 0.8333, 0.2366], ["C", 0.5, 0.3333, 0.2366], ["C", 0.6667, 0.6667, 0.2366], ["C", 0.8333, 0.0, 0.2366], ["C", 0.6667, 0.1667, 0.2366], ["C", 0.8333, 0.5, 0.2366], ["C", 0.0, 0.8333, 0.2366], ["C", 0.0, 0.3333, 0.2366], ["H", 0.1667, 0.6667, 0.2602], ["H", 0.3333, 0.0, 0.2602], ["H", 0.1667, 0.1667, 0.2602], ["H", 0.3333, 0.5, 0.2602], ["H", 0.5, 0.8333, 0.2602], ["H", 0.5, 0.3333, 0.2602], ["H", 0.6667, 0.6667, 0.2602], ["H", 0.8333, 0.0, 0.2602], ["H", 0.6667, 0.1667, 0.2602], ["H", 0.8333, 0.5, 0.2602], ["H", 0.0, 0.8333, 0.2602], ["H", 0.0, 0.3333, 0.2602], ["O", 0.5347, 0.2252, 0.905], ["O", 0.7737, 0.1616, 0.7623], ["O", 0.7149, 0.3421, 0.8285], ["O", 0.0197, 0.2065, 0.6937], ["O", 0.3515, 0.886, 0.6977], ["O", 0.0403, 0.9377, 0.8594], ["O", 0.32, 0.1696, 0.9648], ["O", 0.9522, 0.324, 0.8007], ["O", 0.3973, 0.485, 0.8712], ["O", 0.3033, 0.2749, 0.9093], ["O", 0.1027, 0.0045, 0.9101], ["Ti", 0.7848, 0.4586, 0.7203], ["O", 0.4599, 0.8829, 0.909], ["O", 0.8496, 0.3553, 0.914], ["O", 0.3401, 0.1522, 0.6421], ["Ta", 0.9768, 0.3361, 0.6708], ["Ti", 0.5595, 0.1483, 0.8435], ["O", 0.3018, 0.1621, 0.7376], ["Ta", 0.6831, 0.6757, 0.9387], ["O", 0.6445, 0.0892, 0.8693], ["O", 0.0197, 0.0133, 0.9651], ["Ta", 0.6197, 0.9785, 0.7738], ["O", 0.6322, 0.4418, 0.6986], ["O", 0.749, 0.9251, 0.7924], ["O", 0.1757, 0.7684, 0.8067], ["Ta", 0.1562, 0.1988, 0.7196], ["O", 0.1393, 0.4475, 0.9033], ["Ta", 0.0272, 0.8, 0.8898], ["O", 0.9572, 0.6505, 0.8602], ["Ta", 0.3506, 0.0195, 0.7282], ["Ti", 0.5044, 0.3273, 0.6702], ["O", 0.7479, 0.9226, 0.6906], ["Ta", 0.4759, 0.3577, 0.8844], ["O", 0.5833, 0.8617, 0.7396], ["O", 0.6359, 0.3314, 0.6431], ["Ta", 0.3265, 0.5056, 0.6698], ["O", 0.1808, 0.8409, 0.9651], ["Ti", 0.7691, 0.297, 0.7875], ["Ti", 0.6796, 0.3495, 0.9266], ["O", 0.1636, 0.3509, 0.6422], ["Ti", 0.7798, 0.7763, 0.7856], ["O", 0.3454, 0.6487, 0.6414], ["O", 0.6575, 0.3207, 0.9652], ["Ta", 0.2171, 0.4584, 0.8643], ["O", 0.5215, 0.536, 0.9638], ["O", 0.4731, 0.9854, 0.9637], ["Ta", 0.0485, 0.698, 0.7742], ["Ta", 0.9934, 0.3444, 0.935], ["O", 0.9395, 0.636, 0.7342], ["O", 0.7178, 0.3679, 0.755], ["Ta", 0.329, 0.9746, 0.664], ["O", 0.673, 0.8272, 0.6397], ["O", 0.9658, 0.8184, 0.7827], ["O", 0.8602, 0.3661, 0.6984], ["O", 0.4815, 0.9872, 0.6409], ["O", 0.1664, 0.4888, 0.689], ["O", 0.1743, 0.8607, 0.7455], ["Ta", 0.6047, 0.8945, 0.8831], ["O", 0.6147, 0.1143, 0.8055], ["O", 0.6206, 0.4827, 0.9183], ["O", 0.7019, 0.6948, 0.7508], ["O", 0.3284, 0.6834, 0.9623], ["O", 0.4506, 0.8176, 0.7951], ["O", 0.8292, 0.6911, 0.6418], ["O", 0.8933, 0.5403, 0.7963], ["Ta", 0.653, 0.7681, 0.7152], ["O", 0.2202, 0.632, 0.8552], ["O", 0.6206, 0.7527, 0.9074], ["O", 0.1548, 0.9587, 0.6925], ["O", 0.4872, 0.6306, 0.6952], ["Ta", 0.011, 0.0791, 0.8793], ["O", 0.1587, 0.3115, 0.752], ["O", 0.6583, 0.4943, 0.8649], ["O", 0.1739, 0.8371, 0.6405], ["Ta", 0.7937, 0.5461, 0.835], ["O", 0.483, 0.0367, 0.7547], ["Ta", 0.3391, 0.7909, 0.8283], ["O", 0.8571, 0.1948, 0.9629], ["O", 0.9849, 0.9919, 0.6415], ["O", 0.1573, 0.3184, 0.963], ["O", 0.3154, 0.3277, 0.6904], ["O", 0.0214, 0.4896, 0.9636], ["O", 0.8224, 0.6625, 0.9648], ["O", 0.7154, 0.6469, 0.8161], ["O", 0.6843, 0.8239, 0.964], ["O", 0.5075, 0.7897, 0.8514], ["Ti", 0.829, 0.8487, 0.6603], ["O", 0.4467, 0.1504, 0.6914], ["O", 0.9967, 0.483, 0.6425], ["Ti", 0.0144, 0.8495, 0.7183], ["O", 0.01, 0.1765, 0.9171], ["O", 0.0901, 0.2506, 0.8571], ["Ta", 0.131, 0.413, 0.7839], ["O", 0.4703, 0.4663, 0.6428], ["O", 0.8356, 0.7569, 0.6985], ["Ta", 0.3247, 0.8317, 0.9407], ["O", 0.8157, 0.9839, 0.8758], ["O", 0.3845, 0.9677, 0.843], ["O", 0.8631, 0.7394, 0.9112], ["O", 0.8523, 0.1889, 0.6427], ["O", 0.2449, 0.4635, 0.8174], ["O", 0.1761, 0.787, 0.9093], ["Ta", 0.1702, 0.1573, 0.94], ["O", 0.442, 0.2345, 0.8529], ["O", 0.1362, 0.5703, 0.7663], ["O", 0.0098, 0.006, 0.7327]]}, "definitions": "The barrier for holes is the channel's valence edge less the insulator's, and that for electrons is the insulator's conduction edge less the channel's. By our own rule, the glass's valence edge passes over one filled level for every 20 anions, which in oxides usually puts it 0.2 to 0.7 eV under the highest, and with nitrogen can put it further. Its conduction edge passes over up to as many empty levels that are spread over fewer than ten atoms.", "run_times": ["r²SCAN and HSE06 on the channel's crystal (8 atoms): 8 s on 16 vCPUs (Intel Xeon).", "melt, quench and vibrations of the glass with PET-MAD, 6 runs (97 atoms): 1,392 to 2,177 s each on 4 vCPUs (AMD EPYC).", "r²SCAN relaxation of the glass in the DFT code, 6 runs (97 atoms): 193 to 1,051 s each on 16 vCPUs (AMD EPYC, Intel Xeon).", "levels of the glass in the DFT code, once with HSE06 and twice with dielectric-dependent PBE0, 6 runs (97 atoms): 262 to 552 s each on 16 vCPUs (AMD EPYC, Intel Xeon).", "melt and quench of the insulator on the channel with PET-MAD, 10 runs (274 atoms): 732 to 4,322 s each on 16 vCPUs (AMD EPYC, Intel Xeon).", "r²SCAN relaxation of the stack in the DFT code, 10 runs (370 atoms): 212 to 464 s each on 16 vCPUs (AMD EPYC)."]}